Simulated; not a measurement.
{"formula": "La3NbO7", "space_group": "Cmcm", "property": "a calculation that gave no result", "of": {"calculation": "a search for hops corrected by DFT", "settings": {"ion": "La", "by": "vacancy", "directions": 3}}, "method": {"name": "a search for hops corrected by DFT, for the crystal as relaxed in r²SCAN", "program": "UPET 0.3.1, and the DFT code"}, "notes": ["The remaining notes are on the crystal's structure and ground state.", "A measured crystal that otherwise matches it is reported with a distortion to a lower symmetry, which the calculated one lacks.", "In a wide-gap oxide of Ti, V, Nb, Ta, Mo or W, the gap in r²SCAN is typically 0 to 15% below the measured edge of absorption, by our tests."], "structure": {"cell": {"a": 11.195, "b": 7.56, "c": 7.785}, "sites": [["La", "4a", 0, 0, 0], ["La", "8g", 0.2258, 0.3004, 0.25], ["Nb", "4b", 0, 0.5, 0], ["O", "4c", 0, 0.4352, 0.25], ["O", "8g", 0.13, 0.0254, 0.25], ["O", "16h", 0.1244, 0.3148, 0.5339]], "relaxed_in": "r²SCAN", "starting_structure": "a calculated one from the Materials Project"}, "ground_state": {"method": "r²SCAN", "program": "dft", "energy_above_hull_meV_per_atom": 0, "magnetic_order": "none"}, "notes_on_the_results": {"notes": ["No barrier is given for La by vacancies in all three directions, since one candidate hop's saddle wasn't reached or wasn't sought, and the learned potential's rough energy halfway along it leaves open that this hop gives a lower path. The search ran in the learned potential PET-MAD, in a supercell of 88 atoms that repeats every 10.9 Å, with the crystal's lattice held. The vacancy is made by removing La³⁺, against a uniform background charge. A real vacancy may take a lower charge than that. In PET-MAD the perfect supercell is slightly unstable: relaxed from small random shifts, its atoms end up to 0.21 Å from their sites, and its energy falls by 2.0 meV per atom, or 0.18 eV in all. The hops are those of the distorted supercell, with one of each kind standing for the rest. As the potential relaxes it, without DFT, the vacancy is lowest at La1. It is 0.50 eV higher at La2. Energies are counted from the vacancy's lowest form, and the potential's values, with the same correction for the cell's size, are in brackets. Those come from structures that the potential relaxed and DFT didn't. The vacancy's hops calculated in r²SCAN are one from La2 to La2, of 3.82 Å in the ab plane, with its saddle at 2.13 eV (1.95); one from La1 to La2, of 3.94 Å, at 2.55 eV (2.35). The potential's own energies, on structures that it relaxed and DFT didn't, give 2.35 eV. Taken as they stand, DFT's give a path in all three directions at 2.55 eV, which includes +0.21 eV for the cell's size, from structures that the potential relaxed and DFT didn't. That figure fails a check, so it may be far off, and doesn't count as a value. The potential's own figures are also in doubt, since the search failed to reach the saddle of a hop that may decide the barrier. Within one search, any second potential only recalculates the energies, with no atom moved, and its figures aren't given here."]}, "run_times": {"this_calculation": ["The learned potential PET-MAD, relaxations and nudged elastic bands for a vacancy's hops (87 atoms, at least 4 paths, minima and saddles relaxed again with 263 atoms): 16 min on 16 vCPUs (AMD EPYC).", "The learned potential PET-MAD, finite-difference Hessian to precondition DFT's steps, 3 runs (87 atoms): 76 to 78 s each on 4 vCPUs (AMD EPYC), summing to 3.9 min.", "r²SCAN single point, 6 runs (87 atoms, 1 k-point, charged cell): 28 to 30 s each on 4 vCPUs (AMD EPYC), summing to 2.9 min.", "Together these used 4.6 vCPU-hours."]}}